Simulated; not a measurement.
{"formula": "MgCoRh2N", "space_group": "P4/mmm", "property": "Bader charges", "method": {"name": "r²SCAN, with Bader's analysis of the density", "program": "our DFT code", "known_error": "In our tests on over 100 crystals, our DFT code's and VASP's mean charges of an element differed by 0.01 e in the median, and by about 0.3 e at most, in perchlorates, where our DFT code's match a calculation with all the electrons."}, "notes": ["A Bader charge is not an oxidation state: in a salt it's usually smaller, and in an alloy it also counts how the atoms share the space.", "Our own script averages the atoms' charges, and gives any maximum of the density on a bond between two like atoms of a non-metal or metalloid to those atoms.", "Electrons between the atoms, as in an electride, count as an atom's unless the density has a maximum there.", "The remaining notes are on the crystal's structure and ground state.", "r²SCAN can give a metal moments that are too large, or that the real one lacks, and can choose the wrong order."], "caution": "The crystal's structure or ground state is in some doubt; see the notes after the results.", "structure": {"cell": {"a": 4.089, "c": 3.721}, "sites": [["Mg", "1a", 0, 0, 0], ["Co", "1c", 0.5, 0.5, 0], ["Rh", "2e", 0, 0.5, 0.5], ["N", "1d", 0.5, 0.5, 0.5]], "relaxed_in": "r²SCAN", "starting_structure": "a calculated one from the Alexandria database"}, "values": {"mean_charges_e": {"Mg": 1.61, "Co": 0.4, "Rh": -0.43, "N": -1.16}, "mean_basin_volumes_Å3": {"Mg": 5.4, "Co": 12.1, "Rh": 18.6, "N": 7.5}}, "ground_state": {"method": "r²SCAN", "program": "our DFT code", "energy_above_hull_meV_per_atom": 144, "magnetic_order": "antiferromagnetic", "kind_of_order_is_decided_in_this_method": false}, "notes_on_the_results": {"notes": ["The remaining notes are on the crystal's structure and ground state.", "The magnetic order is undecided, since the lowest states are too close to rank with confidence.", "In its magnetic order, a distortion strains the crystal by up to 0.3%, which is averaged out in the structure that is given."]}, "run_times": {"this_property": ["Our DFT code, r²SCAN single point with Bader charges (10 atoms, 800 k-points, spin-polarised): 39 s on 16 vCPUs (Intel Xeon)."]}}